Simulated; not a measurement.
{"formula": "CaI2·8H2O", "space_group": "P-1", "property": "electric field gradients and quadrupole couplings", "method": {"name": "r²SCAN+rVV10", "program": "dft", "known_error": "In our tests on 74 crystals, 83 quadrupole couplings of various elements lay typically 10% from the measured ones, and within 25% four times in five, though small ones can be far off."}, "notes": ["The gradients are for atoms at rest. Vzz is the tensor's principal value of largest size. A coupling is the size of eQVzz/h, for the isotope's tabulated quadrupole moment Q (Stone, IAEA, INDC(NDS)-0833, 2021). A site's number counts its element's sites in the structure's order.", "Spin–orbit coupling is left out, which can move the gradients at and beside I. In our tests it moved some heavy elements' by next to nothing, and Bi's in Bi₂Se₃ by over half.", "Our tests had no ²H. Where water or a CH₃, NH₃ or NH₄ group turns, a measured coupling is an average, and can be far smaller.", "The remaining notes are on the crystal's structure and ground state.", "In a crystal of molecules, the gap in r²SCAN+rVV10 was typically 35 to 45% narrower than by G₀W₀ in our tests.", "With spin–orbit coupling a gap in r²SCAN+rVV10 is usually too narrow, so it needn't be nearer the real one than the gap without."], "caution": "Some of these results are doubtful; see the notes after them.", "structure": {"cell": {"a": 7.078, "b": 8.131, "c": 10.747, "alpha": 83.26, "beta": 83.25, "gamma": 78.21}, "sites": [["Ca", "2i", 0.053, 0.3793, 0.3313], ["O", "2i", -0.0224, 0.3143, 0.7225], ["O", "2i", 0.0439, 0.1142, 0.2474], ["O", "2i", 0.0819, 0.1686, 0.502], ["O", "2i", 0.1388, 0.4242, 0.1098], ["O", "2i", 0.199, 0.5009, 0.4992], ["O", "2i", 0.2573, 0.5627, 0.753], ["O", "2i", 0.2174, 0.2396, 0.9036], ["O", "2i", 0.4075, 0.279, 0.3023], ["H", "2i", 0.0177, 0.8916, 0.8277], ["H", "2i", 0.0612, 0.1969, 0.5892], ["H", "2i", 0.0636, 0.2805, 0.7917], ["H", "2i", 0.1424, 0.7226, 0.2452], ["H", "2i", 0.1562, 0.023, 0.2486], ["H", "2i", 0.1709, 0.5309, 0.0724], ["H", "2i", 0.149, 0.0523, 0.5019], ["H", "2i", 0.1676, 0.3506, 0.0413], ["H", "2i", 0.2495, 0.1183, 0.9285], ["H", "2i", 0.2714, 0.589, 0.4631], ["H", "2i", 0.2433, 0.6099, 0.8336], ["H", "2i", 0.296, 0.4103, 0.536], ["H", "2i", 0.3771, 0.5935, 0.7124], ["H", "2i", 0.3355, 0.2666, 0.8575], ["H", "2i", 0.4506, 0.2408, 0.2191], ["H", "2i", 0.4535, 0.1833, 0.3616], ["I", "2i", 0.2995, 0.808, 0.9904], ["I", "2i", 0.4418, 0.8218, 0.3765]], "relaxed_in": "r²SCAN+rVV10", "starting_structure": "a calculated one from the Materials Project"}, "values": {"sites": {"Ca": {"Vzz_1e21_V_per_m2": -1.6, "asymmetry": 0.84, "isotope": "43Ca", "quadrupole_coupling_size_MHz": 1.58, "highest_NQR_line_MHz": 0.313}, "O1": {"Vzz_1e21_V_per_m2": -12.6, "asymmetry": 0.93, "isotope": "17O", "quadrupole_coupling_size_MHz": 7.79, "highest_NQR_line_MHz": 2.08}, "O2": {"Vzz_1e21_V_per_m2": -15.3, "asymmetry": 0.77, "isotope": "17O", "quadrupole_coupling_size_MHz": 9.49, "highest_NQR_line_MHz": 2.61}, "O3": {"Vzz_1e21_V_per_m2": -14.7, "asymmetry": 0.78, "isotope": "17O", "quadrupole_coupling_size_MHz": 9.08, "highest_NQR_line_MHz": 2.49}, "O4": {"Vzz_1e21_V_per_m2": -14.5, "asymmetry": 0.75, "isotope": "17O", "quadrupole_coupling_size_MHz": 8.99, "highest_NQR_line_MHz": 2.48}, "O5": {"Vzz_1e21_V_per_m2": -13.4, "asymmetry": 0.84, "isotope": "17O", "quadrupole_coupling_size_MHz": 8.3, "highest_NQR_line_MHz": 2.25}, "O6": {"Vzz_1e21_V_per_m2": -14.4, "asymmetry": 0.78, "isotope": "17O", "quadrupole_coupling_size_MHz": 8.94, "highest_NQR_line_MHz": 2.45}, "O7": {"Vzz_1e21_V_per_m2": -13.2, "asymmetry": 0.86, "isotope": "17O", "quadrupole_coupling_size_MHz": 8.15, "highest_NQR_line_MHz": 2.2}, "O8": {"Vzz_1e21_V_per_m2": -14.0, "asymmetry": 0.83, "isotope": "17O", "quadrupole_coupling_size_MHz": 8.69, "highest_NQR_line_MHz": 2.36}, "H1": {"Vzz_1e21_V_per_m2": 3.96, "asymmetry": 0.12, "isotope": "2H", "quadrupole_coupling_size_MHz": 0.274, "highest_NQR_line_MHz": 0.214}, "H2": {"Vzz_1e21_V_per_m2": 3.47, "asymmetry": 0.13, "isotope": "2H", "quadrupole_coupling_size_MHz": 0.24, "highest_NQR_line_MHz": 0.188}, "H3": {"Vzz_1e21_V_per_m2": 2.85, "asymmetry": 0.14, "isotope": "2H", "quadrupole_coupling_size_MHz": 0.197, "highest_NQR_line_MHz": 0.155}, "H4": {"Vzz_1e21_V_per_m2": 3.99, "asymmetry": 0.08, "isotope": "2H", "quadrupole_coupling_size_MHz": 0.276, "highest_NQR_line_MHz": 0.213}, "H5": {"Vzz_1e21_V_per_m2": 4.03, "asymmetry": 0.12, "isotope": "2H", "quadrupole_coupling_size_MHz": 0.279, "highest_NQR_line_MHz": 0.217}, "H6": {"Vzz_1e21_V_per_m2": 3.98, "asymmetry": 0.13, "isotope": "2H", "quadrupole_coupling_size_MHz": 0.275, "highest_NQR_line_MHz": 0.216}, "H7": {"Vzz_1e21_V_per_m2": 4.12, "asymmetry": 0.12, "isotope": "2H", "quadrupole_coupling_size_MHz": 0.285, "highest_NQR_line_MHz": 0.222}, "H8": {"Vzz_1e21_V_per_m2": 3.42, "asymmetry": 0.15, "isotope": "2H", "quadrupole_coupling_size_MHz": 0.236, "highest_NQR_line_MHz": 0.186}, "H9": {"Vzz_1e21_V_per_m2": 3.68, "asymmetry": 0.11, "isotope": "2H", "quadrupole_coupling_size_MHz": 0.254, "highest_NQR_line_MHz": 0.197}, "H10": {"Vzz_1e21_V_per_m2": 3.53, "asymmetry": 0.11, "isotope": "2H", "quadrupole_coupling_size_MHz": 0.244, "highest_NQR_line_MHz": 0.19}, "H11": {"Vzz_1e21_V_per_m2": 3.85, "asymmetry": 0.12, "isotope": "2H", "quadrupole_coupling_size_MHz": 0.266, "highest_NQR_line_MHz": 0.207}, "H12": {"Vzz_1e21_V_per_m2": 3.64, "asymmetry": 0.11, "isotope": "2H", "quadrupole_coupling_size_MHz": 0.252, "highest_NQR_line_MHz": 0.196}, "H13": {"Vzz_1e21_V_per_m2": 3.83, "asymmetry": 0.13, "isotope": "2H", "quadrupole_coupling_size_MHz": 0.265, "highest_NQR_line_MHz": 0.207}, "H14": {"Vzz_1e21_V_per_m2": 3.98, "asymmetry": 0.09, "isotope": "2H", "quadrupole_coupling_size_MHz": 0.275, "highest_NQR_line_MHz": 0.212}, "H15": {"Vzz_1e21_V_per_m2": 3.82, "asymmetry": 0.1, "isotope": "2H", "quadrupole_coupling_size_MHz": 0.264, "highest_NQR_line_MHz": 0.205}, "H16": {"Vzz_1e21_V_per_m2": 3.96, "asymmetry": 0.1, "isotope": "2H", "quadrupole_coupling_size_MHz": 0.273, "highest_NQR_line_MHz": 0.212}, "I1": {"Vzz_1e21_V_per_m2": -5.87, "asymmetry": 0.71, "Vzz_axis": "at 76° to the line to its nearest atom, an H", "isotope": "127I", "quadrupole_coupling_size_MHz": 97.7, "highest_NQR_line_MHz": 27.1}, "I2": {"Vzz_1e21_V_per_m2": 7.19, "asymmetry": 0.66, "Vzz_axis": "at 45° to the line to its nearest atom, an H", "isotope": "127I", "quadrupole_coupling_size_MHz": 120, "highest_NQR_line_MHz": 33.5}}}, "ground_state": {"method": "r²SCAN+rVV10", "program": "dft", "energy_above_hull_meV_per_atom": 0, "magnetic_order": "none"}, "notes_on_the_results": {"notes": ["By Löwdin's projections, I1's p orbital along the axis of Vzz holds 1.91 electrons, and the two across it 1.85 each on average; I2's p orbital along the axis of Vzz holds 1.84 electrons, and the two across it 1.89 each on average. These counts move charge from anions to cations, so they compare only between sites with like neighbours, and to about 0.03 electron. In our tests an imbalance of under 0.2 electron followed the gradient poorly.", "Where the asymmetry is near 1, Vzz's sign and axis say little.", "The remaining notes are on the crystal's structure and ground state.", "The crystal's relaxation moved far from the starting structure."]}, "run_times": {"this_property": ["r²SCAN+rVV10 single point with electric field gradients (54 atoms, 72 k-points): 15 s on 16 vCPUs (AMD EPYC).", "r²SCAN+rVV10 single point (54 atoms, 72 k-points): 23 s on 16 vCPUs (AMD EPYC).", "Together these used 10 vCPU-minutes."]}}